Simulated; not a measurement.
{"material": "amorphous Hf₈₅Si₁₅ oxynitride with 50% N", "nominal_atomic_percent": {"Hf": 32.69, "N": 30.77, "O": 30.77, "Si": 5.77}, "how_its_cells_were_made": "The learned potential PET-MAD-S 1.6 cooled 6 melts of about 104 atoms (starting temperature 4400 to 4500 K) at 97 to 99 K/ps, with its pressure corrected to DFT's, to 45% of their starting temperature, and then to 300 K in a few ps. VASP, in r²SCAN+rVV10 without spin, then relaxed each glass's atoms and volume at 0 K. Springs kept the hot anions from pairing. So fast a quench leaves more disorder than a real glass has, and the composition may really crystallise or unmix.", "cell": "Number 2 of 6. One cell's values scatter about the glass's.", "atoms_in_the_cell": {"Hf": 34, "N": 32, "O": 32, "Si": 6}, "structure": {"method": "A learned potential's quench, last relaxed in r²SCAN+rVV10 by our DFT code.", "cubic_cell_side_angstrom": 10.911, "positions_angstrom": {"Hf": [[1.09, 1.67, 9.7], [0.32, 10.47, 7.12], [7.12, 0.22, 2.09], [9.64, 9.85, 10.65], [8.16, 4.49, 6.91], [3.81, 0.89, 0.77], [4.79, 5.22, 6.79], [9.33, 2.35, 1.72], [2.35, 8.55, 5.42], [6.85, 4.59, 9.6], [8.79, 1.92, 9.68], [5.24, 10.01, 6.18], [0.43, 4.38, 7.91], [9.46, 5.84, 1.5], [6.24, 10.03, 9.83], [8.4, 1.41, 4.93], [6.2, 2.01, 7.54], [2.23, 5.5, 4.89], [7.9, 8.51, 3.69], [4.77, 8.65, 3.09], [8.27, 10.29, 7.6], [2.9, 2.16, 6.5], [7.07, 7.42, 6.45], [3.84, 3.15, 3.55], [2.76, 6.11, 1.64], [2.36, 7.01, 8.13], [7.45, 4.5, 4.12], [6.41, 6.95, 0.89], [8.73, 7.12, 9.05], [6.34, 3.55, 1.55], [3.32, 4.09, 9.45], [0.98, 1.23, 4.07], [10.29, 7.09, 6.16], [0.46, 8.06, 2.93]], "N": [[8.89, 8.33, 7.15], [9.7, 5.66, 7.63], [0.66, 6.49, 1.24], [6.58, 5.44, 5.71], [8.67, 0.39, 0.75], [9.55, 0.36, 6.27], [6.68, 8.69, 2.1], [6.14, 8.51, 4.87], [7.03, 6.1, 8.17], [5.14, 3.66, 8.37], [2.43, 7.78, 10.23], [0.44, 9.07, 0.9], [8.0, 8.95, 9.83], [2.34, 7.38, 3.63], [4.0, 10.27, 9.85], [10.08, 0.03, 8.99], [4.32, 0.81, 7.42], [7.9, 3.19, 0.23], [3.63, 4.0, 5.59], [9.85, 4.18, 2.62], [9.21, 3.74, 5.2], [8.19, 6.13, 10.79], [3.29, 9.49, 1.42], [1.1, 3.26, 4.65], [2.05, 2.99, 8.13], [3.43, 6.85, 6.14], [1.63, 0.54, 5.87], [7.46, 2.16, 2.87], [3.72, 9.82, 4.63], [7.81, 3.21, 8.39], [2.8, 1.27, 2.91], [7.15, 0.68, 8.86]], "O": [[8.14, 10.46, 3.78], [10.61, 2.2, 0.18], [4.64, 6.9, 2.03], [10.44, 2.77, 8.72], [3.05, 2.18, 10.33], [4.65, 2.56, 1.59], [3.47, 9.24, 7.37], [5.59, 4.08, 3.42], [2.73, 4.71, 3.02], [10.58, 7.71, 9.77], [7.01, 2.79, 5.82], [5.67, 5.04, 0.29], [6.26, 9.1, 7.67], [1.46, 5.41, 9.19], [0.2, 8.56, 4.88], [5.82, 0.33, 0.48], [10.01, 1.45, 3.47], [1.07, 10.16, 3.02], [9.4, 7.58, 2.54], [1.81, 0.1, 8.54], [5.16, 10.84, 2.91], [0.99, 8.44, 7.18], [5.18, 8.16, 10.62], [4.42, 1.56, 4.87], [3.94, 5.91, 8.57], [1.68, 0.47, 0.49], [8.57, 6.95, 4.99], [7.41, 5.63, 2.38], [0.11, 5.78, 4.4], [3.06, 4.76, 0.36], [6.86, 0.29, 6.14], [1.18, 5.87, 6.66]], "Si": [[3.4, 10.6, 8.32], [3.66, 8.84, 10.74], [3.91, 0.39, 3.85], [10.57, 4.15, 4.2], [1.65, 10.11, 1.48], [0.84, 7.67, 10.89]]}}, "density": {"method": "The volume that VASP's r²SCAN+rVV10 gave after the learned potential's quench.", "known_error": "It was 4% from the measured density (root mean square) in 45 oxide glasses and dense films.", "g_per_cm3": 9.2}, "thermal_conductivity": {"method": "Calculated by the harmonic theory of Allen and Feldman, in r²SCAN+rVV10 without spin, by our plane-wave PAW DFT code. That relaxed the cell's atoms again at its volume, to 0.003 eV/Å, and found its force constants by perturbation theory, at 500 eV and Γ. They were interpolated to 4×4×4 wavevectors, with the long-ranged forces of the Born charges. A mode's diffusivity sums its couplings to the others by the heat flux, and we gave that sum's delta function a Gaussian's standard deviation of 1.2 meV, which is four spacings of the lower half of the modes. The modes have Bose–Einstein statistics, and the structure is frozen at every temperature. Anharmonicity, the long free paths of sound waves, any electrons' heat and a film's interfaces are left out.", "known_error": "It usually reads low, and it failed its check on films. For about 55 bulk oxide glasses at room temperature, it gave a median 0.8 of the measured value, and 0.65 to 1.1 for eight in ten. About a quarter of those were measured as diffusivities, which we multiplied by our own heat capacities. For 19 oxide and nitride films the median was 0.8 too, but that range was 0.5 to 1.6, and it predicted the changes between one laboratory's films no better than assuming none. In–Zn and In–Ga–Zn oxides read 0.45 to 0.75, and no oxide of Hf or Zr could be checked. Other temperatures are nearly unchecked, and the cold values can be much lower still, as Si₃N₄'s was at 100 K.", "at_300_k_w_per_m_k": 0.769, "along_x_y_and_z_at_300_k_w_per_m_k": [0.784, 0.755, 0.767], "by_temperature_w_per_m_k": {"100 K": 0.374, "150 K": 0.511, "200 K": 0.621, "250 K": 0.706, "300 K": 0.769, "400 K": 0.85, "500 K": 0.896, "600 K": 0.924}}, "dielectric_response": {"method": "Perturbation theory in r²SCAN+rVV10 by our DFT code, on a shifted 2×2×2 mesh, with the ions' part from the harmonic modes at Γ. One soft mode can dominate that part in a cell.", "known_error": "These weren't themselves checked against measurements. In 356 oxide cells both constants were a median 2% above those of a method in VASP, whose static constant erred by about 25% against measured oxides. That one was 1.6 to 1.8 times too high for five of nine films with much La or Zr, and only 0.4 to 0.6 of the four highest measured constants, those of Nb₂O₅, SrTa₂O₆, LaLuO₃ and a bismuth borate.", "electronic_dielectric_constant": 5.69, "static_dielectric_constant": 26.5, "mean_born_charges_e": {"Hf": 4.86, "N": -3.19, "O": -2.62, "Si": 3.46}}, "run_times": ["r²SCAN+rVV10 relaxation, perturbation theory with a field and Allen–Feldman sums in our DFT code (104 atoms): 1,275 s on 16 vCPUs (AMD EPYC)."]}